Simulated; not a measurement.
{"formula": "Ca3Ga2Ge4O14", "space_group": "C2", "property": "surface energy and band edges", "of": {"face": "(2 0 -1)", "terminations": ["O, with Ge at 0.49 Å beneath it as cut", "O, with Ca at 0.21 Å and O at 0.71 Å beneath it as cut"]}, "method": {"name": "r²SCAN on a slab, with HSE06 for the band edges that are marked so", "program": "dft", "known_error": "In our tests on ten faces, ionisation energies were on average 0.4 eV off in HSE06 and 0.8 in r²SCAN, and up to 1.1 and 1.7 too low (MgO), and seven faces' affinities 0.3 and 0.4 eV off on average, and up to 0.9 and 1.2; the surface energy is untested."}, "notes": ["The cut parts groups that share a corner in the crystal, and leaves the bridging O on only one of them. Such a face may bond again in a way that wasn't found, and lie much lower.", "The band edges are the crystal's own, and leave out the face's states in the gap, which either side may hold.", "The cut isn't flat, but goes round some atoms.", "The cut breaks 13.1 Ca–O (2.38 to 2.92 Å), 2.9 Ga–O (1.83 Å) and 2.9 Ge–O (1.79 to 2.00 Å) bonds per nm², for the two new faces together.", "The slab's two sides differ, so its energy and stress are their means, and any pair of numbers is in the order of the terminations.", "The slab is bare and stoichiometric. A learned potential (PET-OMat) chose its cut and starting positions, from which r²SCAN relaxed it, with its middle held. A reconstruction may have been missed.", "The remaining notes are on the crystal's structure and ground state.", "The gap in r²SCAN is typically 20 to 30% too narrow, by our tests."], "caution": "Some of these results are doubtful; see the notes after them.", "structure": {"cell": {"a": 13.868, "b": 8.166, "c": 4.97, "beta": 91.39}, "sites": [["Ca", "2a", 0, 0, 0], ["Ca", "4c", 0.2137, 0.3821, 0.9998], ["Ga", "4c", 0.1141, 0.7143, 0.4829], ["Ge", "2a", 0, 0.5912, 0], ["Ge", "2b", 0, 0.345, 0.5], ["Ge", "4c", 0.1688, 0.0919, 0.4663], ["O", "4c", 0.0351, 0.7608, 0.7634], ["O", "4c", 0.0681, 0.4384, 0.7556], ["O", "4c", 0.0713, 0.2045, 0.3127], ["O", "4c", 0.1095, 0.5579, 0.2168], ["O", "4c", 0.1539, 0.9033, 0.2997], ["O", "4c", 0.1651, 0.089, 0.8101], ["O", "4c", 0.2308, 0.6812, 0.6817]], "relaxed_in": "r²SCAN", "starting_structure": "a calculated one from the Materials Project", "slab": {"atoms": 115, "thickness_A": 20.4, "surface_cell": {"a": 8.17, "b": 9.37, "gamma": 115.8}}}, "values": {"mean_surface_energy_J_per_m2": 1.06, "ionisation_energy_eV": [7.47, 6.62], "electron_affinity_eV": [3.52, 2.67], "ionisation_energy_hse06_eV": [8.29, 7.41], "electron_affinity_hse06_eV": [3.21, 2.33], "filled_surface_states_above_valence_top_eV": 0.63, "mean_tensile_surface_stress_averaged_over_directions_N_per_m": -0.3, "outer_atoms_move_out_from_slab_middle_A": [{"O": -0.01}, {"O": 0.02}]}, "ground_state": {"method": "r²SCAN", "program": "dft", "energy_above_hull_meV_per_atom": 31, "magnetic_order": "none"}, "notes_on_the_results": {"notes": ["Relaxing forms new Ge–O bonds of 1.86 Å in place of severed ones.", "The surface stress isn't converged with thickness: a thinner slab gives 0.0 N/m."]}, "run_times": {"this_property": ["The learned potential PET-OMat, first guess at the structure, which DFT may not use (23 atoms): 9 s on 4 vCPUs (Intel Xeon).", "The learned potential PET-OMat, screening and relaxations of candidate slabs, 3 runs (at most 128 atoms): from 1.8 min (1 face) to 16 min (15 faces) on 16 vCPUs, summing to 22 min.", "r²SCAN relaxation in a fixed cell, 6 runs (cell with vacuum): from 17 s (46 atoms, 8 k-points, 7 steps) to 84 s (115 atoms, 4 k-points, 6 steps) on 16 vCPUs (AMD EPYC), summing to 3.9 min.", "r²SCAN single point, 12 runs: from 15 s (23 atoms, 120 k-points) to 3.0 min (69 atoms, 77 k-points, cell with vacuum) on 16 vCPUs, summing to 11 min.", "r²SCAN single point, 4 runs: from 21 s (23 atoms, 54 k-points) to 30 s (23 atoms, 60 k-points) on 4 vCPUs (AMD EPYC), summing to 1.8 min.", "r²SCAN single point with band energies, 3 runs (cell with vacuum): from 72 s (69 atoms, 15 k-points, bands at 22 k-points) to 3.7 min (115 atoms, 9 k-points, bands at 17 k-points) on 16 vCPUs, summing to 7.9 min.", "r²SCAN single point with band energies (23 atoms, 36 k-points, bands at 1 k-point): 16 s on 4 vCPUs (AMD EPYC).", "HSE06 single point with band energies (23 atoms, 36 k-points, bands at 1 k-point): 30 s on 16 vCPUs (AMD EPYC).", "HSE06 single point, 2 runs (cell with vacuum): 55 s (46 atoms, 6 k-points) and 57 s (69 atoms, 4 k-points) on 16 vCPUs (AMD EPYC).", "Together these used 13 vCPU-hours.", "These runs were for 3 cuts of its faces together."]}}